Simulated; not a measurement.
{"formula": "Mg3ZnTe4", "space_group": "P-43m", "property": "doping limits", "method": {"name": "r²SCAN+rVV10 supercells of the charged native defects, at one k-point, corrected for their size, and set against HSE06's band edges", "program": "VASP 6.6.1, with our DFT code for the band edges and the permittivity, and pydefect 0.10.1 for the correction", "known_error": "Where two crystals' limits differed by 0.75 eV or more, the one with the lower value had reached the higher measured carrier density in 26 of 26 p-type pairs, mostly against three oxides, and 36 of 47 n-type ones, and in wide gaps the limits can be too hopeful by 0.7 eV or more."}, "notes": ["A limit is the Fermi level at which the first of these native defects costs nothing, and says nothing of whether a dopant dissolves or is shallow.", "The remaining notes are on the crystal's structure and ground state.", "The gap in r²SCAN+rVV10 is typically 20 to 30% too narrow, by our tests.", "With spin–orbit coupling a gap in r²SCAN+rVV10 is usually too narrow, so it needn't be nearer the real one than the gap without."], "caution": "Some of these results are doubtful; see the notes after them.", "structure": {"cell": {"a": 6.351}, "sites": [["Mg", "3c", 0, 0.5, 0.5], ["Zn", "1a", 0, 0, 0], ["Te", "4e", 0.242, 0.242, 0.242]], "relaxed_in": "r²SCAN+rVV10", "starting_structure": "a calculated one from the Alexandria database"}, "values": {"host_band_gap_eV": 2.82, "p_type_limit_above_valence_band_eV": null, "n_type_limit_below_conduction_band_eV": 0.28, "growth_for_these_limits": "the best for each doping"}, "ground_state": {"method": "r²SCAN+rVV10", "program": "our DFT code", "energy_above_hull_meV_per_atom": 15, "magnetic_order": "none"}, "notes_on_the_results": {"notes": ["The limits are from vacancies of Mg, Zn and Te; interstitial Mg, Zn and Te; the antisites Te on Mg, Te on Zn, Mg on Te and Zn on Te. Net charges are in brackets, with any spin. With its electrons paired, each is taken at its usual charges, or, if it has none, at growing charges of both signs, up to one that is too great for it, and beyond 4 only as far as its ions' full charges lead. Unpaired electrons are tried where one of those states has a level for them. A listed state needn't be the defect's stable one anywhere in the gap, and at a high charge may include carriers that the host traps beside it. The supercell has 48 atoms, and its images lie 11.0 Å apart. There, at one k-point, VASP relaxed 50 defect structures with PBEsol, and then, with r²SCAN+rVV10, each defect's best at each charge that it held. A relaxation stops, often at its first step in the second functional, once it is predicted to gain under 4 meV more in the first or 8 meV in the second, and that gain is counted. One that runs out of steps may have up to 50 meV left. The size correction (after Kumagai and Oba) uses a static permittivity of 8.0.", "Aligned by the mean electrostatic potential, HSE06's valence-band top lies 0.27 eV below r²SCAN+rVV10's, and its conduction-band bottom 0.15 eV above r²SCAN+rVV10's, whose gap is 2.40 eV with the supercell's settings. These values leave out spin–orbit coupling, which narrows the ground state's gap by 0.26 eV. The chemical potentials are bounded by the crystal's competing phases, calculated in our DFT code with r²SCAN+rVV10 at 0 K. Any lower form of its own formula is ignored. These energies put the crystal 15 meV per atom above its competing phases, which is within the functional's error, so the chemical potentials are those at which those phases coexist.", "p-type limit: not settled, since the whole cell rearranged around one form of Mg on Te (4+), which might pin first. The structures that did settle put it at 0.13 eV or more, counted from the valence-band top into the gap. With the Fermi level at that value, interstitial Mg (2+) costs nothing. This is with chemical potentials, counted from the elements at 0 K, of −1.97 eV for Mg, −0.98 eV for Zn and −0.09 eV for Te, in equilibrium with solid MgTe from the Materials Project, solid ZnTe from the Materials Project and solid MgTe₂ from the Materials Project.", "In that growth, with the Fermi level at the valence-band top, the formation energies, in the order in which the donors would pin it, are −0.25 eV for interstitial Mg (2+), −0.14 eV for interstitial Zn (2+), 0.40 eV for Te on Mg (2+), 0.51 eV for Te on Zn (2+), 0.96 eV for the Te vacancy (2+), 2.90 eV for Zn on Te (4+), 2.97 eV for Mg on Te (4+), 0.85 eV for Te on Zn (+, spin 1/2), 0.86 eV for Te on Mg (+, spin 1/2), 2.85 eV for Zn on Te (3+, spin 1/2), 2.96 eV for Mg on Te (3+, spin 1/2), 2.66 eV for Zn on Te (2+), 1.40 eV for interstitial Zn (+, spin 1/2), 3.38 eV for Mg on Te (2+), 2.44 eV for the Te vacancy (+, spin 1/2), 2.45 eV for interstitial Mg (+, spin 1/2), 3.81 eV for Zn on Te (+, spin 1/2) and 4.81 eV for Mg on Te (+, spin 1/2). Interstitial Mg (2+) has 4 Te at 2.75 Å, 2 Zn at 3.30 Å and 2 Mg at 3.35 Å.", "n-type limit: 0.28 eV, counted from the conduction-band bottom into the gap. With the Fermi level there, the Zn vacancy (2−) costs nothing. This is with chemical potentials, counted from the elements at 0 K, of −0.99 eV for Mg, 0.00 eV for Zn and −1.07 eV for Te, in equilibrium with elemental Zn, solid MgTe from the Materials Project and solid ZnTe from the Materials Project.", "In that growth, with the Fermi level at the conduction-band bottom, the formation energies, in the order in which the acceptors would pin it, are −0.56 eV for the Zn vacancy (2−), −0.45 eV for the Mg vacancy (2−), 1.41 eV for interstitial Te (2−), 2.12 eV for the Te vacancy (2−), 1.18 eV for the Zn vacancy (−, spin 1/2), 4.85 eV for Zn on Te (4−), 1.21 eV for the Mg vacancy (−, spin 1/2), 3.70 eV for Zn on Te (3−, spin 1/2), 2.81 eV for Zn on Te (2−), 6.20 eV for Mg on Te (4−), 4.66 eV for Mg on Te (3−, spin 1/2), 4.58 eV for Mg on Te (2−), 2.31 eV for the Te vacancy (−, spin 1/2), 2.51 eV for interstitial Te (−, spin 1/2), 2.67 eV for Zn on Te (−, spin 1/2) and 4.32 eV for Mg on Te (−, spin 1/2). For a lower form of Mg on Te (2−) there is only a rough estimate from PBEsol, by which it would pin the Fermi level later. Around the Zn vacancy (2−), its 4 nearest Te (at first 2.66 Å away) move about 0.05 Å inwards.", "HSE06 often falls short in a gap this wide. DD-RSH-CAM, a hybrid whose exact exchange follows the crystal's screening in r²SCAN, puts the band edges 3.5 eV apart, by our DFT code and without spin–orbit coupling. With its edges in place of HSE06's, the same defects would give an n-type limit of 0.65 eV. In our tests on four oxides and nitrides, published n-type limits lay within about 0.2 eV of DD-RSH-CAM's, and three p-type ones between the two hybrids'.", "Te on Mg (4+), Te on Mg (3+), Te on Zn (4+) and Te on Zn (3+) are left out, since each doesn't hold that charge here, and takes electrons from the valence band or from distant atoms. A hole or an electron in a wide orbital that is made of a band's own states is taken to move with that band's edge from r²SCAN to HSE06. The formation energies above include that change, which is 0.15 eV for interstitial Mg (+, spin 1/2) and 0.30 eV for Mg on Te (4−)."]}, "run_times": {"this_property": ["Our DFT code, r²SCAN single point, 2 runs (8 atoms): 4 s (32 k-points) and 30 s (256 k-points) on 4 vCPUs (Intel Xeon).", "Our DFT code, r²SCAN single point with band energies, 3 runs (8 atoms): from 7 s (32 k-points, bands at 4 k-points) to 11 s (32 k-points, bands at 19 k-points) on 4 vCPUs (Intel Xeon), summing to 25 s.", "Our DFT code, HSE06 single point (8 atoms, 32 k-points): 23 s on 16 vCPUs (Intel Xeon).", "Our DFT code, r²SCAN DFPT Γ-point phonons, permittivity and Born charges with their ground state (8 atoms, 54 k-points, 96-point k-mesh for the field's response in a reduced basis): 14 min on 4 vCPUs (Intel Xeon).", "pydefect, finite-size charge corrections, 84 runs: 2 to 3 s each on 4 vCPUs, summing to 2.9 min.", "Our DFT code, r²SCAN DFPT permittivity and Born charges with their ground state (8 atoms, 54 k-points, 96-point k-mesh for the field's response in a reduced basis): 2.1 min on 4 vCPUs (AMD EPYC).", "Our DFT code, RPA@r²SCAN dielectric matrix at one q-point with its ground state (8 atoms, 4 k-points, 1,069 empty bands, 150 eV screening cutoff): 32 s on 16 vCPUs (AMD EPYC).", "Our DFT code, DD-RSH-CAM single point (8 atoms, 32 k-points): 13 s on 16 vCPUs (AMD EPYC).", "Its runs, timed or not, include those on the perfect crystal, and any on an element, but not those behind its hull of competing phases."]}}